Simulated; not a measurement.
{"formula": "La3Rh9P2", "space_group": "P-3m1", "property": "relaxed structure and formation energy", "method": {"name": "r²SCAN", "program": "dft", "known_error": "On alloys and other crystals with few anions or none in our tests, it missed measured formation enthalpies by 0.05 eV per atom and volumes by 1.5% on average. Its competing phases and elements may have used any of our builds. Put on one zero, their energies agreed within 0.13 meV per atom in nine of ten, but about one magnetic run in fifty ended in another state."}, "notes": ["A learned potential took the relaxation's first steps, and DFT finished it. No distortion of lower symmetry was looked for, except any that an order of spins or orbitals brings, so the crystal may be unstable against one.", "The hull is built from a list of measured and predicted phases of these elements, in the same method. Most of those were relaxed by a learned potential and then loosely by DFT, which in a few left the potential's cell as it was.", "In our tests the cohesive energies of 22 transition metals missed by 0.4 eV per atom on average, and a compound carries its elements' errors in proportion.", "The states at the Fermi level are averaged over about 0.1 eV.", "A label such as La1 counts that element's sites, in the structure's order.", "The formation energy is relative to double hcp La, fcc Rh and black P (measured enthalpies usually start from red P or else from white P, which lies higher).", "Our list of phases has no other structure of this formula, so none was compared."], "caution": "Some of these results are doubtful; see the notes after them.", "structure": {"cell": {"a": 6.157, "c": 7.406}, "sites": [["La", "1a", 0, 0, 0], ["La", "2d", "1/3", "2/3", 0.337], ["Rh", "3e", 0.5, 0, 0], ["Rh", "6i", 0.1504, 0.8496, 0.655], ["P", "2d", "1/3", "2/3", 0.7972]], "relaxed_in": "r²SCAN", "before_relaxation": {"source": "a calculated one from the Alexandria database", "space_group": "P-3m1", "cell": {"a": 6.194, "c": 7.462}, "sites": [["La", "1a", 0, 0, 0], ["La", "2d", "1/3", "2/3", 0.3372], ["Rh", "3e", 0.5, 0, 0], ["Rh", "6i", 0.1503, 0.8497, 0.6547], ["P", "2d", "1/3", "2/3", 0.7976]]}}, "values": {"formation_energy_eV_per_atom": -0.847, "energy_above_hull_meV_per_atom": 12, "cohesive_energy_eV_per_atom": 5.67, "band_gap_eV": 0.0, "states_at_fermi_level_per_eV_per_atom": 0.59, "unenhanced_sommerfeld_coefficient_mJ_per_K2_per_mol_of_atoms": 1.39, "density_g_per_cm3": 9.59, "volume_Å3_per_atom": 17.37, "magnetic_order": "ferromagnetic", "kind_of_order_is_decided_in_this_method": false, "net_moment_μB_per_formula_unit": 1.05, "dimensions_of_bonding": 3, "is_polar": false, "nearest_neighbours_Å": {"Rh–P": 2.22, "La–Rh": 3.02}, "neighbours": {"La1": "12 Rh (6 at 3.02 and 6 at 3.08 Å) [cuboctahedron]", "La2": "12 Rh (6 at 3.06 and 6 at 3.08 Å)", "Rh1": "2 P at 2.33 Å (180° apart), 4 La (2 at 3.06 and 2 at 3.08 Å) and 8 Rh (4 at 3.08 and 4 at 3.17 Å)", "Rh2": "1 P at 2.22 Å, 4 Rh (2 at 2.78 and 2 at 2.80 Å) and 4 La (1 at 3.02, 1 at 3.06 and 2 at 3.08 Å)", "P": "6 Rh (3 at 2.22 and 3 at 2.33 Å) [PRh₆ octahedron, angles 83 to 99°]"}, "lowest_mixture_of_other_formulas": [{"formula": "La2Rh6P", "space_group": "Fm-3m", "share_of_atoms": 0.643, "formation_energy_eV_per_atom": -0.793, "structure_is_from": "Alexandria"}, {"formula": "LaRh3P", "space_group": "I4mm", "share_of_atoms": 0.357, "formation_energy_eV_per_atom": -0.977, "structure_is_from": "Alexandria"}], "energy_above_that_mixture_meV_per_atom": 12}, "notes_on_the_results": {"notes": ["The relaxed crystal is itself among the listed phases, one from Alexandria.", "The magnetic order is undecided, since the lowest states are too close to rank with confidence. DFT often gives a metal weak moments that the real one lacks, so this one's may not be real."]}, "run_times": {"relaxation_and_ground_state": ["The learned potential PET-MAD, first guess at the structure, which DFT may not use (14 atoms): 12 s on 4 vCPUs (AMD EPYC).", "r²SCAN single point, 5 runs (14 atoms): from 14 s (144 k-points, light settings) to 38 s (144 k-points, spin-polarised, light settings) on 4 vCPUs (AMD EPYC), summing to 2.2 min.", "r²SCAN single point, 13 runs: from 10 s (14 atoms, 448 k-points) to 70 s (28 atoms, 72 k-points, spin-polarised, light settings) on 16 vCPUs (AMD EPYC), summing to 6.6 min.", "r²SCAN relaxation (14 atoms, 144 k-points, 6 steps): 13 s on 16 vCPUs (AMD EPYC).", "r²SCAN single point with band energies (14 atoms, 448 k-points, bands at 117 k-points, spin-polarised): 33 s on 16 vCPUs (AMD EPYC).", "Together these used 2.1 vCPU-hours."]}}